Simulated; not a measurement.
{"formula": "CsDyMnCl6", "space_group": "P312", "property": "Bader charges", "method": {"name": "r²SCAN+U+rVV10 (U = 1.7 eV on Mn), with Bader's analysis of the density", "program": "our DFT code", "known_error": "In our tests on ten compounds of lanthanides with 4f in the core, our DFT code's charge on the lanthanide was 0.03 to 0.08 e higher than VASP's, and no other element's differed by more."}, "notes": ["A Bader charge is not an oxidation state: in a salt it's usually smaller, and in an alloy it also counts how the atoms share the space.", "Our own script averages the atoms' charges, and gives any maximum of the density on a bond between two like atoms of a non-metal or metalloid to those atoms.", "The remaining notes are on the crystal's structure and ground state.", "Dy is calculated as trivalent, with its 4f electrons held in the core, so their moment and levels are left out. Its PAW file is pslibrary's, regenerated with an added f projector that was set by agreement with VASP.", "In our tests on five chlorides and bromides, the gap in r²SCAN with a U was up to 1.5 eV too narrow.", "r²SCAN+U+rVV10 can choose the wrong magnetic order, or give one to a crystal that really has none."], "caution": "The crystal's structure or ground state is in some doubt; see the notes after the results.", "structure": {"cell": {"a": 6.726, "c": 7.639}, "sites": [["Cs", "1a", 0, 0, 0], ["Dy", "1d", "1/3", "2/3", 0.5], ["Mn", "1f", "2/3", "1/3", 0.5], ["Cl", "6l", 0.3791, 0.0099, 0.3047]], "relaxed_in": "r²SCAN+U+rVV10 (U = 1.7 eV on Mn)", "starting_structure": "a calculated one from the Alexandria database"}, "values": {"mean_charges_e": {"Cs": 0.9, "Dy": 2.13, "Mn": 1.46, "Cl": -0.75}, "mean_basin_volumes_Å3": {"Cs": 39.1, "Dy": 15.1, "Mn": 11.3, "Cl": 33.7}}, "ground_state": {"method": "r²SCAN+U+rVV10", "program": "our DFT code", "energy_above_hull_meV_per_atom": 45, "magnetic_order_without_4f_moments": "ferromagnetic", "kind_of_order_is_decided_in_this_method": false}, "notes_on_the_results": {"notes": ["The basins leave out 11% of the cell, where the density is under 0.001 electrons per bohr³.", "The remaining notes are on the crystal's structure and ground state.", "The magnetic order is undecided, since the lowest states are too close to rank with confidence.", "The gap depends on the order: in r²SCAN+U+rVV10 and on the same k-points, another state, with opposed spins and no net moment, has a gap that is 0.07 eV wider."]}, "run_times": {"this_property": ["Our DFT code, r²SCAN+U+rVV10 single point with Bader charges (9 atoms, 192 k-points, spin-polarised): 18 s on 16 vCPUs (AMD EPYC)."]}}